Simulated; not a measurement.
{"series": "BOCH(CH2N(CH3)2)(CH3)* → dmap* + B* (dmap is 1-dimethylamino-2-propoxide, C5H12NO), on the clean faces of conductors", "what_changes": "the face", "about": "These values are gathered from the members' own records, and the series may have further members that aren't given here. A pair of members is compared in the methods that have both. The methods disagree on it if two put it in opposite orders, each by more than any stated margin, and it's otherwise too close to tell if one is within that margin. Signs are counted likewise. A percentage is null where the mean size is within the margin. Agreement between methods doesn't show that they're right.", "quantities": [{"quantity": "the reaction's energy, in eV", "methods_and_checks": ["Plane-wave PAW DFT. rev-vdW-DF2 made the structures and vibrations, from starts that learned potentials proposed, and r²SCAN+rVV10, optB88-vdW and RPBE are single points on those structures. optB88-vdW is close kin to rev-vdW-DF2, so their agreement shows little, and RPBE has no dispersion, so it binds large fragments too weakly. A star marks what is adsorbed. Each fragment is alone in its cell on a clean face, where a film that grows is crowded and rough. Energies are electronic, with no zero-point energy unless they say so. Against 9 binding energies of H, O and small molecules on Ru, Rh and Ir, derived from measurements, the mean absolute error was 0.33 eV (29% of the mean size) in rev-vdW-DF2, 0.49 (43%) in r²SCAN+rVV10, 0.33 (29%) in optB88-vdW and 0.29 (25%) in RPBE. In rev-vdW-DF2, all of them were too strong. RPBE's error is mostly that of NH₃ and two alkanes, which it binds too weakly or not at all. In rev-vdW-DF2, 7 differences between them of over 0.2 eV (0.61 on average) were 25% off, and 100% had the right sign. So rev-vdW-DF2 missed our pass mark (0.2 eV and 25%, with differences under 50% off and 85% right in sign). Trends between faces are barely tested. No measured case had a halogen, a precursor or a large ligand, or was on Mo or a compound."], "members": [{"member": "Cu(111)", "rev-vdW-DF2": 2.03, "r²SCAN+rVV10": 1.74, "optB88-vdW": 2.06, "RPBE": 2.43}, {"member": "Ni(111)", "rev-vdW-DF2": 1.35, "r²SCAN+rVV10": 0.98, "optB88-vdW": 1.36, "RPBE": 1.71}], "agreement": {"margin": 0.05, "all methods but RPBE": {"on_each_member's_sign": {"agree": 2, "disagree": 0}, "on_each_pair's_order": {"agree": 1, "disagree": 0}}, "all methods": {"on_each_member's_sign": {"agree": 2, "disagree": 0}, "on_each_pair's_order": {"agree": 1, "disagree": 0}}, "r²SCAN+rVV10 against rev-vdW-DF2": {"on_each_member's_sign": {"agree": 2, "disagree": 0}, "on_each_pair's_order": {"agree": 1, "disagree": 0}, "mean_difference": -0.33, "mean_absolute_difference_as_percent_of_the_mean_size": 19.5, "mean_absolute_difference_in_changes_between_members_as_percent_of_their_mean_size": 11.8}, "optB88-vdW against rev-vdW-DF2": {"on_each_member's_sign": {"agree": 2, "disagree": 0}, "on_each_pair's_order": {"agree": 1, "disagree": 0}, "mean_difference": 0.02, "mean_absolute_difference_as_percent_of_the_mean_size": 1.2, "mean_absolute_difference_in_changes_between_members_as_percent_of_their_mean_size": 2.9}, "RPBE against rev-vdW-DF2": {"on_each_member's_sign": {"agree": 2, "disagree": 0}, "on_each_pair's_order": {"agree": 1, "disagree": 0}, "mean_difference": 0.38, "mean_absolute_difference_as_percent_of_the_mean_size": 22.5, "mean_absolute_difference_in_changes_between_members_as_percent_of_their_mean_size": 5.9}}}, {"quantity": "the barrier, as the rise from the reactants to the highest of them, the top and the products, in eV", "methods_and_checks": ["Plane-wave PAW DFT. rev-vdW-DF2 made the structures and vibrations, from starts that learned potentials proposed, and r²SCAN+rVV10, optB88-vdW and RPBE are single points on those structures. optB88-vdW is close kin to rev-vdW-DF2, so their agreement shows little, and RPBE has no dispersion, so it binds large fragments too weakly. A star marks what is adsorbed. Each fragment is alone in its cell on a clean face, where a film that grows is crowded and rough. Energies are electronic, with no zero-point energy unless they say so. Against 15 barriers of small molecules on Ru, Rh, Ir and NiAl, derived from measurements (three are those of functionals that match molecular beams, one of them RPBE), the mean absolute error was 0.41 eV (46% of the mean size) in rev-vdW-DF2, 0.50 (55%) in r²SCAN+rVV10, 0.35 (39%) in optB88-vdW and 0.16 (18%) in RPBE. On average rev-vdW-DF2 put the 7 from the gas 0.56 eV (77%) too low, the 5 splittings on the surface 0.29 eV (31%) too low and the 3 recombinations 0.28 eV (22%) too high. In rev-vdW-DF2, 29 differences between them of over 0.2 eV (0.87 on average) were 58% off, and 86% had the right sign. So rev-vdW-DF2 missed our pass mark (0.2 eV and 25%, with differences under 50% off and 85% right in sign). RPBE met it. Trends between faces are barely tested. No measured case had a halogen, a precursor or a large ligand, or was on Mo or a silicide."], "members": [{"member": "Cu(111)", "rev-vdW-DF2": 2.73, "r²SCAN+rVV10": 2.59, "optB88-vdW": 2.76, "RPBE": 3.06}, {"member": "Ni(111)", "rev-vdW-DF2": 2.34, "r²SCAN+rVV10": 2.18, "optB88-vdW": 2.36, "RPBE": 2.63}], "agreement": {"margin": 0.05, "all methods but RPBE": {"on_each_member's_sign": {"agree": 2, "disagree": 0}, "on_each_pair's_order": {"agree": 1, "disagree": 0}}, "all methods": {"on_each_member's_sign": {"agree": 2, "disagree": 0}, "on_each_pair's_order": {"agree": 1, "disagree": 0}}, "r²SCAN+rVV10 against rev-vdW-DF2": {"on_each_member's_sign": {"agree": 2, "disagree": 0}, "on_each_pair's_order": {"agree": 1, "disagree": 0}, "mean_difference": -0.15, "mean_absolute_difference_as_percent_of_the_mean_size": 5.9, "mean_absolute_difference_in_changes_between_members_as_percent_of_their_mean_size": 5.1}, "optB88-vdW against rev-vdW-DF2": {"on_each_member's_sign": {"agree": 2, "disagree": 0}, "on_each_pair's_order": {"agree": 1, "disagree": 0}, "mean_difference": 0.025, "mean_absolute_difference_as_percent_of_the_mean_size": 1.0, "mean_absolute_difference_in_changes_between_members_as_percent_of_their_mean_size": 2.6}, "RPBE against rev-vdW-DF2": {"on_each_member's_sign": {"agree": 2, "disagree": 0}, "on_each_pair's_order": {"agree": 1, "disagree": 0}, "mean_difference": 0.31, "mean_absolute_difference_as_percent_of_the_mean_size": 12.2, "mean_absolute_difference_in_changes_between_members_as_percent_of_their_mean_size": 10.3}}}]}